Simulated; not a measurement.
{"formula": "TlCaHfF7", "space_group": "Cmcm", "property": "band gap", "method": {"name": "HSE06, without phonons or spin–orbit coupling, but for the values that name the coupling", "program": "dft", "known_error": "In our tests on ten halides of Tl or Pb, HSE06 without spin–orbit coupling missed the measured gap by 0.3 eV on average, either way."}, "notes": ["The change that spin–orbit coupling makes to the gap is from HSE06 made self-consistent with it.", "In our tests on five halides of Tl or Pb, HSE06's gap with the coupling was 0.4 to 1.0 eV narrower than the measured one.", "Coordinates of k are in the reciprocal axes of the conventional cell."], "structure": {"cell": {"a": 6.876, "b": 11.097, "c": 8.507}, "sites": [["Tl", "4a", 0, 0, 0], ["Ca", "4c", 0, 0.3101, 0.25], ["Hf", "4c", 0, 0.6952, 0.25], ["F", "4c", 0, 0.5126, 0.25], ["F", "8f", 0, 0.2955, 0.5142], ["F", "8g", 0.1751, 0.8499, 0.25], ["F", "8g", 0.2078, 0.1435, 0.25]], "relaxed_in": "r²SCAN", "starting_structure": "a calculated one from the Materials Project"}, "values": {"band_gap_eV": 6.7, "gap_type": "indirect", "valence_top_at": "zone-boundary point k = (0, 1, 0)", "conduction_bottom_at": "zone-boundary point k = (0.5, 0.5, 0)", "least_direct_gap_eV": 6.77, "least_direct_gap_at": "zone-boundary point k = (0.5, 0.5, 0)", "band_gap_with_spin_orbit_eV": 6.41, "least_direct_gap_with_spin_orbit_eV": 6.48}, "ground_state": {"method": "r²SCAN", "program": "dft", "energy_above_hull_meV_per_atom": 0, "band_gap_eV": 5.92, "band_gap_with_spin_orbit_eV": 5.6, "magnetic_order": "none"}, "run_times": {"this_property": ["HSE06 single point with band energies (20 atoms, 3×3×3 k-mesh, bands at 5 k-points): 20 s on 16 vCPUs (AMD EPYC).", "HSE06 single point (20 atoms, 16 k-points): 14 s on 16 vCPUs (Intel Xeon).", "HSE06+SOC single point (20 atoms, 16 k-points): 52 s on 16 vCPUs (AMD EPYC).", "Together these used 23 vCPU-minutes."]}}